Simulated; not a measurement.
{"formula": "Ru6Cu3Sb8", "space_group": "P-3m1", "property": "electric field gradients and quadrupole couplings", "method": {"name": "r²SCAN", "program": "dft", "known_error": "In our tests on 74 crystals, none a known magnet or with a U, 83 quadrupole couplings lay typically 10% from the measured ones, but small ones can be far off, and in four salts with nearly degenerate d orbitals Fe's Mössbauer splittings were mostly 1.6 to 3 times too large."}, "notes": ["The gradients are for atoms at rest. Vzz is the tensor's principal value of largest size. A coupling is the size of eQVzz/h, for the isotope's tabulated quadrupole moment Q (Stone, IAEA, INDC(NDS)-0833, 2021). A site's number counts its element's sites in the structure's order.", "Spin–orbit coupling is left out, which can move the gradients at and beside Sb. In our tests it moved some heavy elements' by next to nothing, and Bi's in Bi₂Se₃ by over half.", "The gradients are those of the magnetic state, whose order, uneven filling of the orbitals or slight distortion can give a site a gradient or an asymmetry that the structure's symmetry forbids. Where it makes a site's atoms differ, the largest is given. An NQR line leaves out the hyperfine field of that order, which would split it."], "caution": "Some of these results are doubtful; see the notes after them.", "values": {"sites": {"Ru1": {"Vzz_1e21_V_per_m2": 1.76, "asymmetry": 0.0, "isotope": "101Ru", "quadrupole_coupling_size_MHz": 19.6, "highest_NQR_line_MHz": 5.87}, "Ru2": {"Vzz_1e21_V_per_m2": 3.43, "asymmetry": 0.0, "isotope": "101Ru", "quadrupole_coupling_size_MHz": 38.1, "highest_NQR_line_MHz": 11.4}, "Ru3": {"Vzz_1e21_V_per_m2": -5.51, "asymmetry": 0.99, "isotope": "101Ru", "quadrupole_coupling_size_MHz": 61.3, "highest_NQR_line_MHz": 16.2}, "Cu": {"Vzz_1e21_V_per_m2": -5.37, "asymmetry": 0.29, "Vzz_axis": "towards a neighbouring Ru", "isotope": "63Cu", "quadrupole_coupling_size_MHz": 28.6, "highest_NQR_line_MHz": 14.5}, "Sb1": {"Vzz_1e21_V_per_m2": -7.82, "asymmetry": 0.0, "isotope": "121Sb", "quadrupole_coupling_size_MHz": 103, "highest_NQR_line_MHz": 30.8}, "Sb2": {"Vzz_1e21_V_per_m2": -23.3, "asymmetry": 0.27, "isotope": "121Sb", "quadrupole_coupling_size_MHz": 306, "highest_NQR_line_MHz": 90.4}}}, "structure": {"cell": {"a": 8.238, "c": 5.406}, "sites": [["Ru", "1a", 0, 0, 0], ["Ru", "2d", "1/3", "2/3", 0.1951], ["Ru", "3f", 0.5, 0, 0.5], ["Cu", "3e", 0.5, 0, 0], ["Sb", "2d", "1/3", "2/3", 0.7233], ["Sb", "6i", 0.154, 0.846, 0.2746]], "relaxed_in": "r²SCAN", "starting_structure": "a calculated one from the Open Quantum Materials Database"}, "ground_state": {"method": "r²SCAN", "program": "dft", "energy_above_hull_meV_per_atom": 31, "magnetic_order": "ferromagnetic", "kind_of_order_is_decided_in_this_method": false}, "notes_on_the_results": {"notes": ["By Löwdin's projections, Cu's d orbitals hold 9.72 electrons, and dxy + dx²−y² − (dxz + dyz)/2 − dz² is +0.04, with z along the axis of Vzz. These counts move charge from anions to cations, so they compare only between sites with like neighbours, and to about 0.03 electron. A positive imbalance makes Vzz more positive, but uneven p orbitals, which aren't counted, often outweigh it.", "At Ru1, Ru2, Ru3, Sb1 and Sb2, a coarser mesh of k-points may change the gradient by up to a quarter, or by 0.04 × 10²¹ V/m² where it is small.", "Where the asymmetry is near 1, Vzz's sign and axis say little.", "The remaining notes are on the crystal's structure and ground state.", "The magnetic order is undecided, since the lowest states are too close to rank with confidence. DFT often gives a metal weak moments that the real one lacks, so this one's may not be real."]}, "run_times": {"this_property": ["r²SCAN single point with electric field gradients, 2 runs (17 atoms, spin-polarised): 95 s (768 k-points) and 1.8 min (288 k-points) on 16 vCPUs.", "r²SCAN single point (17 atoms, 288 k-points, spin-polarised): 3.0 min on 16 vCPUs (Intel Xeon).", "Together these used 1.7 vCPU-hours."]}}